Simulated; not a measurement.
{"formula": "Sr3NiGe2O8", "space_group": "P-3m1", "property": "band gap", "method": {"name": "HSE06, without phonons or spin–orbit coupling", "program": "dft", "known_error": "In our tests on 44 magnetic insulators of 3d metals, HSE06 missed the measured gap, mostly an edge of absorption, by 0.7 eV on average, and was usually too wide."}, "notes": ["Whether the gap is direct is judged in the zone of the magnetic cell, which is twice as large as the crystal's primitive cell and folds its bands.", "Excitations within a partly filled d shell can absorb light far below this gap.", "The remaining notes are on the crystal's structure and ground state.", "r²SCAN+U can choose the wrong magnetic order, or give one to a crystal that really has none."], "structure": {"cell": {"a": 5.554, "c": 7.055}, "sites": [["Sr", "1a", 0, 0, 0], ["Sr", "2d", "1/3", "2/3", 0.3551], ["Ni", "1b", 0, 0, 0.5], ["Ge", "2d", "1/3", "2/3", 0.7879], ["O", "2d", "1/3", "2/3", 0.0296], ["O", "6i", 0.1666, 0.8334, 0.6851]], "relaxed_in": "r²SCAN+U (U = 2.4 eV on Ni)", "starting_structure": "a calculated one from the Alexandria database"}, "values": {"band_gap_eV": 5.25, "gap_type": "direct", "least_direct_gap_eV": 5.25, "sizes_of_the_largest_moments_within_atomic_spheres_μB": {"Ni": 1.74}}, "ground_state": {"method": "r²SCAN+U", "program": "dft", "energy_above_hull_meV_per_atom": 44, "band_gap_eV": 4.21, "magnetic_order": "antiferromagnetic"}, "run_times": {"this_property": ["HSE06 single point with band energies (28 atoms, 18 k-points, bands at 9 k-points, spin-polarised): 66 s on 16 vCPUs (AMD EPYC)."]}}